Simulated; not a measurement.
{"formula": "LiAu2F8", "space_group": "C2/m", "property": "effective masses", "method": {"name": "r²SCAN+rVV10 without spin–orbit coupling or phonons, as the bare bands' conductivity masses, averaged over each edge's carriers at 300 K", "program": "The DFT code and BoltzTraP2 26.3.1"}, "notes": ["The layers lie in the ab plane.", "A carrier's mass is the harmonic mean over directions.", "The distance to the next band is the least at one k-point, among the states within 0.1 eV of the edge.", "The masses are averaged over magnetic domains.", "Spin–orbit coupling on its heavy atoms can change the masses markedly.", "The moments are held in their order, which a real crystal may have lost at 300 K. Another order, even of nearly the same energy, can halve or double a heavy mass.", "The remaining notes are on the crystal's structure and ground state.", "r²SCAN+rVV10 can choose the wrong magnetic order, or give one to a crystal that really has none."], "caution": "Some of these results are doubtful; see the notes after them.", "values": {"electron_mass_mₑ": 4.1, "electron_masses_by_direction_mₑ": {"at 16° from [101]": 2.2, "at 18° from [10−1]": 7.2, "along b": 7.3}, "electron_mass_within_layers_mₑ": 4.7, "electron_density_of_states_mass_mₑ": 5.4, "effective_density_of_conduction_states_at_300_K_per_cm3": 3.2e+20, "distance_to_the_next_conduction_band_of_its_spin_eV": 2.26, "hole_mass_mₑ": 5.8, "hole_masses_by_direction_mₑ": {"at 3° from a": 3.9, "along b": 4.8, "at 3° from the normal to the ab plane": 18}, "hole_mass_within_layers_mₑ": 4.3, "hole_density_of_states_mass_mₑ": 8.6, "effective_density_of_valence_states_at_300_K_per_cm3": 6.3e+20, "distance_to_the_next_valence_band_of_its_spin_eV": 0.0}, "structure": {"cell": {"a": 9.044, "b": 6.358, "c": 4.967, "beta": 103.93}, "sites": [["Li", "2a", 0, 0, 0], ["Au", "4i", 0.3246, 0, 0.7458], ["F", "4i", 0.1112, 0, 0.7217], ["F", "4i", 0.46, 0, 0.2336], ["F", "8j", 0.1708, 0.1972, 0.239]], "relaxed_in": "r²SCAN+rVV10", "starting_structure": "a calculated one from the Alexandria database"}, "ground_state": {"method": "r²SCAN+rVV10", "program": "dft", "energy_above_hull_meV_per_atom": 50, "magnetic_order": "antiferromagnetic"}, "notes_on_the_results": {"notes": ["HSE06 puts a band edge in another valley, so the masses may differ from these.", "The gap of these bands, 0.25 eV, is well under HSE06's, 1.01, so their edges may be other states than the real ones, or have other shapes.", "The magnetic cell is twice as large as the crystal's primitive cell. That folds the bands, so the next band can be the same one, brought from another wavevector.", "The remaining notes are on the crystal's structure and ground state.", "In r²SCAN+rVV10, a gap as narrow as this crystal's is often half the real one, or less."], "on_the_method": {"known_error": "We have no test on magnets or on bands as narrow as its electrons' and holes', whose masses depend strongly on the functional, and whose real carriers often hop as small polarons."}}, "run_times": {"this_property": ["r²SCAN+rVV10 single point with band energies, 5 runs (22 atoms, 320 k-points, spin-polarised): from 54 s (bands at 286 k-points) to 6.1 min (bands at 320 k-points) on 16 vCPUs, summing to 12 min.", "BoltzTraP2, band interpolation and Boltzmann transport (22 atoms, 20 bands, 359 irreducible k-points): 9 s on 4 vCPUs (Intel Xeon).", "Together these used 3.2 vCPU-hours."]}}